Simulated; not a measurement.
{"material": "Sc₅Sn₃ on 6H-SiC(0001)", "family": "contacts to silicon carbide", "design": {"semiconductor": "6H-SiC", "face": "(0001)", "contact": "Sc5Sn3"}, "name": "Sc₅Sn₃ on 6H-SiC(0001)", "semiconductor": "6H-SiC", "semiconductor_face": "(0001)", "contact": "Sc5Sn3", "contact_structure": "relaxed from COD 8104090", "contact_space_group": "P6_3/mcm", "spin": "none, so any magnetic order is left out", "terminating_element": null, "segregated_element": null, "method": "Periodic cells of alternating semiconductor and contact, each with two interfaces and its own orientation of the contact, which takes the strain. The learned potential PET-MAD chose each cell's endings and arrangement. Our DFT code then relaxed all but the semiconductor's middle in r²SCAN (PAW, 480 eV). A barrier joins r²SCAN's Fermi level to the bulk's HSE06 band edges through the electrostatic potential in that middle, with spin–orbit coupling in the valence edge. It is the named face's, and the interface energy is the mean of that face's and the opposite one's. The interface energy is against the bulk semiconductor and the strained contact, whose strain energy is the learned potential's, at the chemical potentials given, which are in the middle of any range that is left free, and against the pure element for any added atoms. That with no reservoir has each cell at the potentials that favour it least, of those that the two crystals allow. A relaxation has settled once its forces are under 0.12 eV/Å and the next step promises under 0.03 eV, or once they are under 0.35 eV/Å and two steps have gained under 0.03 eV.", "check_against_measurements": {"summary": "This method failed its comparison with measurements on such contacts. Against 8 published barriers of cleanly laid or reacted contacts on bare 6H-SiC, it was 0.39 eV off (root mean square), and 0.18 eV too high on average. Seven more, on oxygen-covered 3C-SiC, were 0.71 eV too low. Over all 15, the difference between two contacts was 0.51 eV off, which is worse than the 0.41 eV of predicting none, and had the right sign in only 12 of 23 pairs that differ by 0.2 eV or more. Most compounds, and interface energies, are unchecked. The calculated gaps are 0.11 to 0.14 eV under the measured ones in Hara's thesis (Kyoto University). So these values are this method's, and aren't known to be a real contact's.", "properties": {}}, "notes": ["on this polar face the barrier is rough, as the potential's slope in the semiconductor's middle is followed in a straight line to the face", "every interface is clean and at 0 K; the search lets the outer 3 to 4 Å of each crystal mix, which for a reactive metal can take up most or all of the contact, as that may be only 11 Å thick", "the search is short and can miss the lowest arrangement, and the barriers have no image lowering or band bending", "the k-mesh is shifted to leave out the zone's centre, so states at a band's very edge aren't sampled; a negative barrier means that the Fermi level lies in the band, and its size is rough", "VASP supplied the band edges' small steps from the k-mesh to the true extrema, and the spin–orbit shift", "the search could add or remove outer atoms, so the element that meets the contact needn't be the one that usually ends this face"], "caution": "Some of these results are doubtful; see the notes after them.", "electron_barrier_eV": 0.93, "hole_barrier_eV": 1.98, "hse06_band_gap_eV": 2.91, "interface_energy_J_per_m2": 1.6, "interface_energy_with_no_reservoir_J_per_m2": 1.8, "values_are": "means over the cells", "cells_without_a_result": 0, "barrier_standard_error_eV": 0.27, "barrier_standard_error_is": "from the 0.27 eV by which such a contact's cells usually scatter", "chemical_potentials_against_the_elements_eV": {"Si": -0.36, "C": -0.36, "Sc": -0.66, "Sn": -1.1}, "cells": [{"contact_face": "(0001)", "contact_strains_percent": [-3.4, -3.4], "area_angstrom2": 57.4, "formula": "C63Sc30Si64Sn17", "electron_barrier_eV": 0.93, "hole_barrier_eV": 1.98, "interface_energy_J_per_m2": 1.6, "rough_electron_barrier_at_the_opposite_face_eV": 0.78, "k_mesh": [4, 4, 1], "largest_force_eV_per_angstrom": 0.063, "relaxation_settled": true, "thickest_mixed_layer_angstrom": 1.9, "contact_atoms": 47, "contact_atoms_over_3.6_angstrom_from_the_semiconductors": 30, "structure_from_the_learned_potential": {"lattice_angstrom": [[-1.538, 7.993, 0.0], [-6.153, -5.329, 0.0], [1.734, -1.397, 42.03]], "species": ["Sc", "Sc", "Sn", "Si", "Sn", "Sn", "Sc", "Sc", "Sc", "Sc", "Sc", "C", "C", "C", "C", "C", "C", "C", "Si", "Si", "Si", "Si", "Si", "Si", "Si", "C", "C", "C", "C", "C", "C", "C", "Si", "Si", "Si", "Si", "Si", "Si", "Si", "C", "C", "C", "C", "C", "C", "C", "Si", "Si", "Si", "Si", "Si", "Si", "Si", "C", "C", "C", "C", "C", "C", "C", "Si", "Si", "Si", "Si", "Si", "Si", "Si", "C", "C", "C", "C", "C", "C", "C", "Si", "Si", "Si", "Si", "Si", "Si", "Si", "C", "C", "C", "C", "C", "C", "C", "Si", "Si", "Si", "Si", "Si", "Si", "Si", "C", "C", "C", "C", "C", "C", "C", "Si", "Si", "Si", "Si", "Si", "Si", "Si", "C", "C", "C", "C", "C", "C", "C", "Si", "Si", "Si", "Si", "Si", "Si", "Si", "C", "C", "C", "C", "C", "C", "C", "Si", "Si", "Si", "Si", "Si", "Si", "Si", "Sc", "Sc", "Sc", "Sc", "Sn", "Sc", "Sn", "Sn", "Sc", "Sc", "Sc", "Sn", "Sc", "Sc", "Sn", "Sc", "Sn", "Sn", "Sc", "Sc", "Sn", "Sc", "Sc", "Sn", "Sn", "Sn", "Sc", "Sc", "Sc", "Sc", "Sc", "Sc", "Sn", "Sn", "Sc", "Sc", "Sn"], "cartesian_positions_angstrom": [[-6.421, 0.714, -15.109], [-1.775, 1.726, -15.078], [-4.665, 5.0, -14.459], [-2.086, 4.283, -13.866], [-3.836, 0.042, -13.7], [-5.569, -4.764, -13.701], [-3.074, 6.636, -12.343], [-4.535, 2.755, -12.112], [-6.284, 0.113, -11.966], [-1.532, 2.37, -11.96], [-4.534, -2.567, -11.925], [-6.166, -1.772, -10.516], [-1.591, 6.226, -10.433], [-4.709, 0.952, -10.43], [-3.071, 3.455, -10.428], [-3.035, -1.768, -10.42], [-6.066, 3.621, -10.408], [-1.537, 0.84, -10.38], [-4.585, -0.822, -9.792], [-1.595, 4.426, -9.789], [-6.121, -3.6, -9.765], [-6.21, 1.857, -9.757], [-3.119, 1.702, -9.739], [-4.533, 4.447, -9.73], [-1.542, -0.879, -9.696], [-4.621, -0.885, -7.9], [-1.538, 4.431, -7.896], [-6.146, -3.547, -7.882], [-6.172, 1.791, -7.868], [-3.087, 1.758, -7.856], [-4.593, 4.442, -7.848], [-1.54, -0.894, -7.83], [-6.16, 0.003, -7.255], [-1.542, 2.658, -7.247], [-4.607, -2.661, -7.246], [-4.62, 2.662, -7.229], [-3.084, -0.008, -7.219], [-0.004, 0.007, -7.217], [-3.065, 5.323, -7.215], [-4.614, -2.662, -5.355], [-6.156, -0.001, -5.36], [-3.082, -0.005, -5.338], [-4.618, 2.662, -5.343], [-0.003, 0.005, -5.337], [-1.539, 2.663, -5.355], [-3.071, 5.326, -5.335], [-6.153, -3.548, -4.718], [-1.535, 4.438, -4.717], [-4.619, -0.889, -4.717], [-6.155, 1.775, -4.717], [-1.539, -0.889, -4.712], [-3.078, 1.776, -4.718], [-4.615, 4.44, -4.717], [-6.153, -3.553, -2.831], [-1.538, 4.441, -2.831], [-4.615, -0.888, -2.831], [-6.153, 1.776, -2.831], [-1.538, -0.888, -2.831], [-3.077, 1.776, -2.831], [-4.615, 4.441, -2.831], [-1.538, 0.888, -2.204], [-3.077, 3.553, -2.204], [-6.153, -1.776, -2.204], [-1.538, 6.217, -2.204], [-3.077, -1.776, -2.204], [-4.615, 0.888, -2.204], [-6.153, 3.553, -2.204], [-1.538, 0.888, -0.317], [-3.077, 3.553, -0.317], [-6.153, -1.776, -0.317], [-1.538, 6.217, -0.317], [-3.077, -1.776, -0.317], [-4.615, 0.888, -0.317], [-6.153, 3.553, -0.317], [-4.615, -2.664, 0.314], [-6.153, 0.0, 0.314], [-3.077, 0.0, 0.314], [-4.615, 2.664, 0.314], [0.0, 0.0, 0.314], [-1.538, 2.664, 0.314], [-3.077, 5.329, 0.314], [-4.615, -2.664, 2.206], [-6.153, 0.0, 2.206], [-3.077, 0.0, 2.206], [-4.615, 2.664, 2.206], [0.0, 0.0, 2.206], [-1.538, 2.664, 2.206], [-3.077, 5.329, 2.206], [-1.538, 0.888, 2.831], [-3.077, 3.553, 2.831], [-6.153, -1.776, 2.831], [-1.538, 6.217, 2.831], [-3.077, -1.776, 2.831], [-4.615, 0.888, 2.831], [-6.153, 3.553, 2.831], [-1.54, 0.888, 4.723], [-3.074, 3.557, 4.726], [-6.157, -1.776, 4.723], [-1.534, 6.216, 4.724], [-3.078, -1.778, 4.722], [-4.612, 0.891, 4.722], [-6.152, 3.554, 4.726], [-6.156, -3.552, 5.344], [-1.538, 4.442, 5.357], [-4.62, -0.888, 5.338], [-6.149, 1.776, 5.347], [-1.537, -0.892, 5.337], [-3.075, 1.784, 5.347], [-4.612, 4.441, 5.35], [-1.535, -0.894, 7.224], [-4.624, -0.889, 7.227], [-6.158, -3.553, 7.236], [-3.077, 1.79, 7.246], [-4.612, 4.442, 7.252], [-6.15, 1.776, 7.245], [-1.538, 4.443, 7.27], [-3.077, -0.002, 7.818], [-7.692, 2.663, 7.845], [-4.619, -2.666, 7.854], [-4.623, 2.669, 7.881], [-3.081, 5.337, 7.882], [-6.148, 0.006, 7.877], [-1.53, 2.663, 7.886], [-3.081, -0.006, 9.688], [-4.621, -2.669, 9.745], [-6.154, -5.33, 9.735], [-4.646, 2.669, 9.802], [-1.517, 2.658, 9.805], [-3.087, 5.35, 9.809], [-6.143, 0.008, 9.804], [-3.09, 1.759, 10.333], [-4.591, -0.904, 10.352], [-1.54, -0.841, 10.367], [-1.536, 4.458, 10.416], [-4.64, 4.457, 10.427], [-6.2, 1.784, 10.449], [-6.107, -3.598, 10.446], [-1.5, 2.68, 12.412], [-4.592, 2.677, 12.508], [-3.183, 5.338, 12.559], [-6.08, -0.046, 12.639], [-3.078, 0.027, 12.704], [-0.058, 0.004, 13.184], [-5.894, -2.627, 14.729], [-5.718, 1.65, 15.214], [-2.792, 1.722, 15.008], [-1.587, 4.969, 15.319], [-4.922, 4.313, 15.792], [-2.156, -1.101, 15.472], [-4.729, -0.656, 16.934], [-0.151, 0.482, 17.012], [-2.609, 3.249, 17.235], [-1.334, 3.258, 19.657], [-4.71, -3.06, 18.751], [-6.801, 0.651, 18.701], [-4.634, 2.58, 19.177], [-3.476, 5.713, 18.816], [-2.507, 0.617, 18.988], [0.008, 0.241, 20.42], [-4.711, -0.611, 20.417], [-6.166, -2.589, 22.185], [-2.191, -0.981, 21.964], [-5.564, 1.688, 22.076], [-2.743, 1.91, 22.19], [-4.892, 4.435, 22.088], [-1.657, 5.082, 22.2], [-4.584, -0.624, 23.66], [-0.045, 0.219, 23.664], [-1.215, 3.157, 25.204], [-4.595, -3.145, 25.191], [-6.776, 0.612, 25.181], [-4.54, 2.525, 25.171], [-3.435, 5.671, 25.243], [-2.473, 0.581, 25.21]]}, "structure_relaxed_in_r2scan": {"lattice_angstrom": [[-1.538, 7.993, 0.0], [-6.153, -5.329, 0.0], [1.794, -1.405, 42.057]], "species": ["Sc", "Sc", "Sn", "Si", "Sn", "Sn", "Sc", "Sc", "Sc", "Sc", "Sc", "C", "C", "C", "C", "C", "C", "C", "Si", "Si", "Si", "Si", "Si", "Si", "Si", "C", "C", "C", "C", "C", "C", "C", "Si", "Si", "Si", "Si", "Si", "Si", "Si", "C", "C", "C", "C", "C", "C", "C", "Si", "Si", "Si", "Si", "Si", "Si", "Si", "C", "C", "C", "C", "C", "C", "C", "Si", "Si", "Si", "Si", "Si", "Si", "Si", "C", "C", "C", "C", "C", "C", "C", "Si", "Si", "Si", "Si", "Si", "Si", "Si", "C", "C", "C", "C", "C", "C", "C", "Si", "Si", "Si", "Si", "Si", "Si", "Si", "C", "C", "C", "C", "C", "C", "C", "Si", "Si", "Si", "Si", "Si", "Si", "Si", "C", "C", "C", "C", "C", "C", "C", "Si", "Si", "Si", "Si", "Si", "Si", "Si", "C", "C", "C", "C", "C", "C", "C", "Si", "Si", "Si", "Si", "Si", "Si", "Si", "Sc", "Sc", "Sc", "Sc", "Sn", "Sc", "Sn", "Sn", "Sc", "Sc", "Sc", "Sn", "Sc", "Sc", "Sn", "Sc", "Sn", "Sn", "Sc", "Sc", "Sn", "Sc", "Sc", "Sn", "Sn", "Sn", "Sc", "Sc", "Sc", "Sc", "Sc", "Sc", "Sn", "Sn", "Sc", "Sc", "Sn"], "cartesian_positions_angstrom": [[-6.476, 0.686, -15.128], [-1.789, 1.789, -15.106], [-4.671, 5.06, -14.493], [-2.136, 4.309, -13.832], [-3.866, 0.074, -13.734], [-5.588, -4.753, -13.737], [-3.08, 6.759, -12.354], [-4.513, 2.733, -12.138], [-6.316, 0.106, -11.97], [-1.526, 2.354, -11.978], [-4.523, -2.593, -11.913], [-6.156, -1.768, -10.523], [-1.576, 6.235, -10.42], [-4.698, 0.946, -10.425], [-3.068, 3.463, -10.407], [-3.029, -1.776, -10.41], [-6.063, 3.612, -10.389], [-1.539, 0.837, -10.38], [-4.58, -0.827, -9.804], [-1.593, 4.43, -9.798], [-6.122, -3.606, -9.778], [-6.189, 1.846, -9.75], [-3.112, 1.714, -9.744], [-4.532, 4.439, -9.727], [-1.537, -0.886, -9.695], [-4.619, -0.887, -7.904], [-1.534, 4.431, -7.898], [-6.145, -3.548, -7.887], [-6.168, 1.791, -7.861], [-3.085, 1.755, -7.855], [-4.588, 4.44, -7.843], [-1.536, -0.895, -7.83], [-6.156, 0.002, -7.258], [-1.539, 2.658, -7.253], [-4.604, -2.663, -7.253], [-4.615, 2.661, -7.228], [-3.081, -0.01, -7.225], [-0.002, 0.006, -7.221], [-3.062, 5.323, -7.218], [-4.612, -2.662, -5.354], [-6.153, -0.002, -5.357], [-3.081, -0.006, -5.338], [-4.615, 2.662, -5.339], [-0.001, 0.006, -5.336], [-1.537, 2.662, -5.354], [-3.067, 5.325, -5.334], [-6.152, -3.549, -4.718], [-1.534, 4.437, -4.717], [-4.618, -0.89, -4.718], [-6.153, 1.775, -4.718], [-1.538, -0.889, -4.714], [-3.077, 1.774, -4.718], [-4.613, 4.44, -4.718], [-6.153, -3.553, -2.831], [-1.538, 4.441, -2.831], [-4.615, -0.888, -2.831], [-6.153, 1.776, -2.831], [-1.538, -0.888, -2.831], [-3.077, 1.776, -2.831], [-4.615, 4.441, -2.831], [-1.538, 0.888, -2.204], [-3.077, 3.553, -2.204], [-6.153, -1.776, -2.204], [-1.538, 6.217, -2.204], [-3.077, -1.776, -2.204], [-4.615, 0.888, -2.204], [-6.153, 3.553, -2.204], [-1.538, 0.888, -0.317], [-3.077, 3.553, -0.317], [-6.153, -1.776, -0.317], [-1.538, 6.217, -0.317], [-3.077, -1.776, -0.317], [-4.615, 0.888, -0.317], [-6.153, 3.553, -0.317], [-4.615, -2.664, 0.314], [-6.153, 0.0, 0.314], [-3.077, 0.0, 0.314], [-4.615, 2.664, 0.314], [0.0, 0.0, 0.314], [-1.538, 2.664, 0.314], [-3.077, 5.329, 0.314], [-4.615, -2.664, 2.206], [-6.153, 0.0, 2.206], [-3.077, 0.0, 2.206], [-4.615, 2.664, 2.206], [0.0, 0.0, 2.206], [-1.538, 2.664, 2.206], [-3.077, 5.329, 2.206], [-1.538, 0.888, 2.831], [-3.077, 3.553, 2.831], [-6.153, -1.776, 2.831], [-1.538, 6.217, 2.831], [-3.077, -1.776, 2.831], [-4.615, 0.888, 2.831], [-6.153, 3.553, 2.831], [-1.541, 0.891, 4.718], [-3.078, 3.557, 4.723], [-6.158, -1.772, 4.72], [-1.539, 6.217, 4.719], [-3.082, -1.777, 4.718], [-4.614, 0.89, 4.719], [-6.156, 3.555, 4.72], [-6.158, -3.547, 5.343], [-1.541, 4.444, 5.357], [-4.621, -0.887, 5.345], [-6.152, 1.776, 5.341], [-1.542, -0.889, 5.334], [-3.077, 1.783, 5.349], [-4.617, 4.442, 5.349], [-1.542, -0.889, 7.212], [-4.625, -0.888, 7.235], [-6.16, -3.545, 7.228], [-3.08, 1.788, 7.245], [-4.62, 4.444, 7.242], [-6.154, 1.777, 7.228], [-1.543, 4.448, 7.266], [-3.078, -0.002, 7.837], [-7.696, 2.67, 7.832], [-4.624, -2.668, 7.872], [-4.63, 2.669, 7.873], [-3.091, 5.343, 7.873], [-6.151, 0.011, 7.881], [-1.533, 2.664, 7.892], [-3.078, -0.01, 9.71], [-4.624, -2.681, 9.766], [-6.156, -5.322, 9.696], [-4.653, 2.664, 9.78], [-1.529, 2.659, 9.806], [-3.099, 5.359, 9.785], [-6.155, 0.011, 9.801], [-3.104, 1.769, 10.335], [-4.603, -0.92, 10.394], [-1.506, -0.838, 10.386], [-1.565, 4.467, 10.403], [-4.633, 4.448, 10.426], [-6.221, 1.796, 10.436], [-6.115, -3.612, 10.482], [-1.545, 2.717, 12.416], [-4.607, 2.688, 12.517], [-3.22, 5.376, 12.588], [-6.12, -0.019, 12.603], [-3.166, 0.097, 12.714], [-0.131, 0.034, 13.18], [-5.864, -2.67, 14.706], [-5.754, 1.593, 15.197], [-2.81, 1.684, 15.033], [-1.614, 4.886, 15.318], [-4.931, 4.247, 15.778], [-2.16, -1.149, 15.509], [-4.712, -0.691, 16.938], [-0.162, 0.476, 17.018], [-2.72, 3.211, 17.315], [-1.182, 3.248, 19.549], [-4.64, -3.088, 18.719], [-6.751, 0.67, 18.69], [-4.584, 2.591, 19.35], [-3.425, 5.705, 18.858], [-2.477, 0.626, 19.015], [0.064, 0.245, 20.433], [-4.68, -0.616, 20.434], [-6.137, -2.581, 22.202], [-2.155, -0.986, 21.937], [-5.54, 1.682, 22.129], [-2.701, 1.911, 22.181], [-4.876, 4.438, 22.128], [-1.622, 5.063, 22.193], [-4.529, -0.616, 23.661], [-0.056, 0.194, 23.662], [-1.182, 3.148, 25.148], [-4.569, -3.151, 25.134], [-6.763, 0.604, 25.19], [-4.529, 2.511, 25.174], [-3.419, 5.692, 25.205], [-2.453, 0.595, 25.246]]}}], "notes_on_the_results": {"notes": ["in its cell the two crystals have mixed, so the interface isn't abrupt: the barrier there is that of the mixed layer found, and not of the contact's own crystal and face, and the interface energy includes the heat of that reaction, as far as this thin cell and short search let it go", "the search could add or remove atoms at the chemical potentials given, as if from a reservoir, and the interface energy includes what that gained; had the two crystals been their only source, with pure elements left over, the same cells would give 1.80 J/m², or less if those elements reacted in turn"]}, "run_times": ["structure search with the learned potential PET-MAD (174 atoms): 634 s on 16 vCPUs (AMD EPYC).", "r²SCAN relaxation in our DFT code (174 atoms): 205 s on 16 vCPUs (AMD EPYC).", "r²SCAN single point in our DFT code (174 atoms): 644 s on 16 vCPUs (AMD EPYC)."]}